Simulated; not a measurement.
{"material": "amorphous SiO₂/largely crystalline HfO₂ with an oxide layer of Tc", "family": "dipole layers between amorphous silica and largely crystalline hafnia", "design": {"dopant": "Tc", "codopant": null, "share": 50}, "added_cations_1e14_per_cm2": {"Tc": 7.26}, "method": "Learned potentials made this structure. NEP89 quenched the two films, and PET-MAD relaxed them, and then, with every mass set to 25 u, melted the middle of the stack at 5000 K, held it at 3200 K for 4.5 ps, cooled it to 1400 K in 9 ps and then to 100 K, and relaxed it. r²SCAN at 500 eV (PAW, Γ point, dipole correction) then relaxed it for up to 12 steps, towards 0.12 eV/Å. Atoms tagged 0 stayed where the potentials put them, and those tagged 2 moved as one body. The undoped stacks' and crystalline oxides' values were calculated beforehand in the DFT code, with the same PAW files. A threshold shift is the vacuum step of a blank, which is the same stack with a layer of HfO₂, less this stack's. In trials with Tc alone, no chain of bonds joined the silica to the hafnia in 8 of 11 cells. The shift of such a cell is that of two separate faces with the oxide between them, and not of a bonded gate stack.", "check_against_measurements": "This method missed its check: for six elements, differences between mean shifts were 0.32 V off, where 0.25 was allowed and predicting no change gives 0.44. That supports a large change's direction, and not its size. The other quantities are unchecked. No measured shift was compared for Tc.", "limits": "There is no silicon channel, gate metal or fixed charge, and the layer was put at the interface by hand. The potentials have no explicit long-range electrostatics. PET-MAD's energies favour large dipoles more than r²SCAN's do, so it probably exaggerates differences between layers. The slab's free faces can set its gap. The melt's height is fixed by an assumed volume for each oxide, which the added thickness mostly repeats.", "note": "This is one small glass. Its step scatters from glass to glass by 0.6 to 1.2 V, depending on the layer, so only the mean of many is a prediction. A state's shares are as the DFT code divides it among the atoms, and another division would give other shares.", "zero_of_the_shifts": "The blank only adds HfO₂ to HfO₂, which should shift nothing, yet its vacuum step lies 0.26 ± 0.05 V from that of the stack with no layer, for an unknown cause. So the zero of these shifts is unsure by about that much, and those from the blank were mostly more negative than the measured ones.", "r2SCAN": {"vacuum_step_hafnia_less_silica_eV": -2.903, "slab_gap_eV": 0.948, "highest_filled_state_shares": {"O": 0.95, "Si": 0.04, "Hf": 0.0, "Tc": 0.01}, "lowest_empty_state_shares": {"O": 0.49, "Si": 0.0, "Hf": 0.05, "Tc": 0.47}, "threshold_shift_V": 1.758, "largest_force_left_eV_per_angstrom": 0.838, "dopants": {"Tc": {"effective_coordination_number": 3.87, "oxygen_bond_angstrom": 1.714, "share_of_its_oxygens_on_Si": 0.21, "share_of_its_oxygens_on_Hf": 0.21}}, "Si_O_Si_bridges": 44, "oxygens_on_one_Si": 8, "O_O_bonds": 0}, "structure_from_the_learned_potentials": {"cell_angstrom": [10.5, 10.5, 32.0], "elements": "O O O O O O O O O Si O O Si Si O Si Si Si O O O O O O O Si O O O O O Si O O O O O O O O O O Si Si Si O Si O O O Si O O O Si Si O O Si Si Si O Si O Si Si O O Si O Si Si O Hf O O Hf Hf Hf O O Hf Hf O O O O Hf O O O O Hf Hf Hf Hf Hf O O O O Hf Hf O O O Hf O Hf O O O Hf Hf O O Hf O O Hf O Hf O O O Hf Hf O O O O O O Hf O O O O O O O O O O Tc O Tc O O O O O O O O O Tc O O O O O Tc Tc O O O O Tc O O O O O O Tc O O O Tc", "tags": "011011101101010001010010001001110010000111001101111111010001000001001111211122121221111211221111112221122222122211212222221212211111221222121111111111111111111111111111111111111111", "positions_angstrom": [[2.528, 2.356, 7.615], [3.899, 9.133, 9.072], [9.411, 0.982, 10.071], [9.384, 2.866, 5.342], [3.018, 0.907, 11.935], [2.802, 3.529, 11.715], [0.242, 4.212, 11.627], [5.701, 1.542, 8.0], [4.378, 2.058, 10.159], [2.354, 8.65, 9.332], [9.777, 0.232, 5.612], [2.35, 7.87, 10.735], [1.121, 2.605, 8.389], [9.559, 5.31, 11.245], [4.651, 5.591, 5.072], [5.046, 5.304, 8.226], [5.757, 1.38, 6.387], [10.073, 10.031, 9.56], [10.267, 6.33, 7.428], [7.138, 2.436, 10.0], [6.161, 8.542, 7.73], [0.676, 4.146, 8.232], [0.342, 9.544, 18.171], [8.3, 8.687, 6.06], [2.06, 7.514, 8.213], [2.782, 2.344, 5.996], [4.471, 0.634, 19.182], [6.246, 7.569, 5.287], [6.214, 5.723, 7.195], [10.416, 6.712, 11.283], [1.216, 9.841, 9.342], [1.649, 4.429, 12.388], [2.756, 3.814, 5.308], [6.211, 10.37, 5.913], [6.997, 10.448, 10.388], [10.495, 1.789, 7.547], [9.468, 9.701, 8.066], [2.093, 6.323, 5.903], [4.251, 1.66, 5.774], [5.09, 9.654, 12.088], [1.606, 2.139, 9.891], [6.126, 8.093, 10.328], [6.706, 8.83, 6.233], [8.045, 3.649, 5.928], [6.703, 2.193, 13.334], [6.506, 6.809, 13.393], [3.29, 5.213, 5.891], [7.796, 3.265, 17.81], [2.092, 5.985, 12.482], [4.655, 6.639, 9.008], [4.229, 0.285, 12.835], [5.516, 4.082, 9.103], [7.654, 8.933, 12.398], [0.912, 8.513, 12.755], [1.117, 7.121, 6.942], [7.923, 1.229, 10.719], [1.428, 1.684, 5.347], [7.371, 4.934, 5.1], [9.78, 4.975, 8.194], [2.929, 2.149, 10.867], [6.162, 5.963, 5.589], [6.855, 2.518, 5.952], [9.676, 9.382, 6.496], [8.59, 4.231, 7.368], [10.389, 1.69, 5.916], [5.222, 8.147, 8.996], [3.717, 4.89, 7.421], [0.492, 8.458, 6.25], [6.478, 9.259, 11.352], [9.193, 5.154, 9.666], [5.677, 2.502, 9.304], [1.341, 7.264, 11.818], [3.483, 9.079, 26.928], [1.679, 8.015, 23.09], [8.791, 3.816, 21.96], [4.798, 6.247, 21.313], [1.734, 2.678, 26.498], [1.734, 7.927, 26.495], [5.274, 1.085, 22.796], [6.986, 6.638, 26.864], [3.62, 4.879, 23.306], [3.483, 5.263, 25.397], [5.234, 7.926, 26.496], [1.637, 8.522, 15.678], [4.3, 8.099, 16.067], [3.446, 0.383, 23.313], [6.784, 5.534, 23.177], [10.488, 0.013, 25.397], [3.757, 8.375, 19.622], [5.341, 9.883, 21.493], [10.482, 3.829, 26.921], [5.233, 9.393, 25.108], [3.045, 6.484, 20.172], [5.456, 7.307, 22.893], [5.46, 4.168, 22.016], [1.421, 2.85, 19.912], [8.786, 6.256, 22.605], [10.102, 3.278, 19.488], [10.485, 6.639, 26.864], [3.485, 1.389, 26.87], [1.735, 4.142, 25.106], [8.439, 4.216, 20.046], [1.792, 4.604, 22.595], [8.736, 9.397, 25.104], [1.736, 1.416, 24.916], [8.737, 6.668, 24.91], [8.734, 2.676, 26.49], [10.485, 9.08, 26.922], [8.526, 2.049, 22.841], [6.981, 3.827, 26.917], [5.231, 1.414, 24.91], [6.985, 1.387, 26.861], [8.784, 9.524, 22.281], [1.676, 0.801, 22.381], [5.234, 6.665, 24.912], [9.725, 2.307, 14.006], [5.232, 2.677, 26.491], [8.733, 4.146, 25.103], [8.74, 1.417, 24.908], [10.484, 5.262, 25.396], [1.737, 6.664, 24.912], [6.984, 0.011, 25.395], [10.296, 0.28, 23.26], [3.484, 3.83, 26.923], [3.162, 10.383, 16.973], [6.983, 5.262, 25.395], [3.484, 0.012, 25.401], [0.016, 5.304, 23.322], [1.478, 3.964, 13.949], [1.075, 2.809, 22.105], [4.359, 2.512, 21.808], [3.69, 8.073, 23.209], [1.737, 9.391, 25.104], [8.735, 7.929, 26.492], [7.237, 2.218, 14.918], [3.484, 6.637, 26.867], [10.484, 1.388, 26.867], [5.232, 4.144, 25.101], [7.369, 7.996, 22.495], [6.985, 9.078, 26.921], [7.161, 0.153, 23.312], [6.618, 2.696, 22.953], [2.443, 4.506, 20.586], [8.616, 0.854, 21.35], [10.298, 8.221, 19.026], [2.453, 3.14, 18.111], [3.142, 9.267, 15.716], [7.783, 1.473, 12.337], [6.47, 4.061, 20.376], [8.405, 5.245, 14.822], [9.642, 10.214, 13.674], [1.223, 7.199, 19.365], [5.286, 1.397, 13.36], [6.315, 0.992, 17.258], [3.509, 10.082, 14.112], [10.481, 3.461, 16.383], [7.016, 5.27, 13.858], [6.374, 9.195, 18.986], [9.667, 9.116, 10.829], [1.867, 1.058, 20.428], [9.265, 7.58, 13.852], [1.863, 6.528, 21.828], [0.527, 2.773, 14.944], [4.968, 9.658, 19.769], [3.725, 5.671, 18.411], [8.935, 0.994, 16.8], [1.597, 9.418, 21.828], [6.455, 3.694, 12.871], [9.506, 8.828, 12.773], [8.843, 6.045, 20.64], [5.837, 4.908, 15.033], [10.016, 7.936, 22.867], [9.269, 7.37, 18.021], [3.104, 4.668, 15.856], [9.371, 8.866, 20.397], [3.624, 4.231, 17.375], [1.487, 1.428, 15.282], [5.09, 3.439, 17.254], [8.312, 5.275, 12.179], [7.566, 1.949, 16.706]]}, "structure_after_r2SCAN": {"cell_angstrom": [10.5, 10.5, 32.0], "elements": "O O O O O O O O O Si O O Si Si O Si Si Si O O O O O O O Si O O O O O Si O O O O O O O O O O Si Si Si O Si O O O Si O O O Si Si O O Si Si Si O Si O Si Si O O Si O Si Si O Hf O O Hf Hf Hf O O Hf Hf O O O O Hf O O O O Hf Hf Hf Hf Hf O O O O Hf Hf O O O Hf O Hf O O O Hf Hf O O Hf O O Hf O Hf O O O Hf Hf O O O O O O Hf O O O O O O O O O O Tc O Tc O O O O O O O O O Tc O O O O O Tc Tc O O O O Tc O O O O O O Tc O O O Tc", "tags": "011011101101010001010010001001110010000111001101111111010001000001001111211122121221111211221111112221122222122211212222221212211111221222121111111111111111111111111111111111111111", "positions_angstrom": [[2.528, 2.356, 7.615], [3.927, 9.135, 9.061], [9.479, 1.011, 10.012], [9.384, 2.866, 5.342], [3.016, 0.901, 11.921], [2.844, 3.538, 11.73], [0.288, 4.231, 11.725], [5.701, 1.542, 8.0], [4.394, 2.063, 10.165], [2.382, 8.662, 9.306], [9.777, 0.232, 5.612], [2.387, 7.896, 10.719], [1.121, 2.605, 8.389], [9.612, 5.314, 11.273], [4.651, 5.591, 5.072], [5.046, 5.304, 8.226], [5.757, 1.38, 6.387], [10.108, 10.044, 9.53], [10.267, 6.33, 7.428], [7.158, 2.444, 9.976], [6.161, 8.542, 7.73], [0.676, 4.146, 8.232], [0.863, 8.328, 17.895], [8.3, 8.687, 6.06], [2.06, 7.514, 8.213], [2.782, 2.344, 5.996], [5.061, -0.9, 18.288], [6.246, 7.569, 5.287], [6.214, 5.723, 7.195], [10.454, 6.725, 11.243], [1.246, 9.853, 9.322], [1.721, 4.465, 12.414], [2.756, 3.814, 5.308], [6.211, 10.37, 5.913], [7.076, 10.44, 10.322], [10.495, 1.789, 7.547], [9.468, 9.701, 8.066], [2.093, 6.323, 5.903], [4.251, 1.66, 5.774], [5.148, 9.689, 12.022], [1.615, 2.159, 9.897], [6.174, 8.089, 10.312], [6.706, 8.83, 6.233], [8.045, 3.649, 5.928], [6.876, 2.033, 13.33], [6.905, 6.658, 13.992], [3.29, 5.213, 5.891], [8.511, 2.399, 17.482], [2.124, 6.029, 12.461], [4.667, 6.634, 9.024], [4.297, 0.334, 12.753], [5.522, 4.082, 9.1], [7.681, 8.958, 12.409], [0.918, 8.559, 12.69], [1.117, 7.121, 6.942], [7.985, 1.238, 10.633], [1.428, 1.684, 5.347], [7.371, 4.934, 5.1], [9.78, 4.975, 8.194], [2.942, 2.16, 10.86], [6.162, 5.963, 5.589], [6.855, 2.518, 5.952], [9.676, 9.382, 6.496], [8.59, 4.231, 7.368], [10.389, 1.69, 5.916], [5.24, 8.139, 8.996], [3.717, 4.89, 7.421], [0.492, 8.458, 6.25], [6.545, 9.275, 11.305], [9.232, 5.112, 9.701], [5.686, 2.502, 9.298], [1.367, 7.29, 11.782], [3.942, 7.691, 26.494], [2.135, 6.624, 22.654], [9.3, 2.437, 21.55], [5.279, 4.832, 20.868], [2.193, 1.291, 26.064], [2.194, 6.54, 26.061], [5.748, -0.273, 22.32], [7.445, 5.25, 26.43], [4.082, 3.527, 22.879], [3.942, 3.876, 24.963], [5.693, 6.539, 26.062], [1.959, 8.053, 15.22], [4.588, 8.129, 16.042], [3.934, -1.0, 22.868], [7.256, 4.134, 22.758], [10.947, -1.374, 24.963], [4.28, 7.009, 19.214], [5.864, 8.736, 20.821], [10.941, 2.441, 26.487], [5.692, 8.006, 24.674], [3.527, 5.109, 19.723], [5.917, 5.874, 22.452], [5.988, 2.783, 21.534], [2.009, 1.446, 19.45], [9.268, 4.856, 22.172], [10.666, 1.825, 19.136], [10.944, 5.252, 26.43], [3.945, 0.001, 26.436], [2.194, 2.755, 24.672], [9.019, 2.873, 19.591], [2.276, 3.237, 22.132], [9.196, 8.01, 24.67], [2.196, 0.028, 24.482], [9.197, 5.281, 24.476], [9.193, 1.289, 26.056], [10.944, 7.693, 26.488], [9.021, 0.67, 22.4], [7.44, 2.439, 26.483], [5.69, 0.027, 24.476], [7.444, -0.0, 26.427], [9.222, 8.142, 21.859], [2.171, -0.588, 21.931], [5.693, 5.278, 24.478], [9.735, 2.635, 14.619], [5.692, 1.29, 26.057], [9.193, 2.758, 24.669], [9.199, 0.03, 24.474], [10.943, 3.875, 24.962], [2.196, 5.277, 24.478], [7.444, -1.377, 24.961], [10.743, -1.072, 22.82], [3.943, 2.442, 26.489], [2.847, 10.077, 16.815], [7.442, 3.875, 24.961], [3.943, -1.376, 24.967], [0.506, 3.934, 22.892], [1.658, 4.057, 14.023], [1.617, 1.42, 21.648], [4.848, 1.163, 21.338], [4.169, 6.7, 22.73], [2.196, 8.004, 24.67], [9.195, 6.542, 26.058], [7.319, 1.366, 14.826], [3.943, 5.25, 26.433], [10.944, 0.0, 26.433], [5.691, 2.756, 24.667], [7.803, 6.604, 22.044], [7.444, 7.691, 26.487], [7.605, -1.248, 22.883], [7.1, 1.31, 22.522], [2.944, 3.149, 20.132], [9.054, -0.534, 20.918], [10.814, 6.935, 18.62], [3.096, 1.944, 17.693], [3.259, 9.064, 15.536], [7.932, 1.445, 12.252], [7.056, 2.68, 19.956], [9.216, 5.372, 14.809], [9.748, 10.463, 13.446], [1.729, 5.89, 18.918], [5.339, 1.519, 13.131], [7.415, -0.112, 17.252], [3.69, 10.14, 14.119], [11.281, 3.587, 16.705], [7.65, 5.171, 14.224], [6.916, 7.618, 18.475], [9.668, 9.138, 10.801], [2.504, -0.326, 20.011], [9.306, 7.885, 13.998], [2.334, 5.161, 21.374], [0.794, 2.94, 15.154], [5.528, 8.254, 19.14], [4.332, 4.406, 17.957], [9.686, 0.361, 16.06], [2.016, 8.03, 21.399], [6.906, 3.62, 13.316], [9.557, 8.969, 12.752], [9.422, 4.686, 20.222], [6.839, 4.571, 15.6], [10.466, 6.559, 22.464], [9.815, 6.177, 17.532], [3.981, 3.244, 15.401], [9.836, 7.48, 19.996], [4.349, 2.926, 16.981], [1.642, 1.499, 15.173], [5.792, 2.096, 17.118], [8.412, 5.325, 12.279], [8.216, 1.067, 16.388]]}, "run_times": ["melt and quench of 2 cells with the learned potential PET-MAD, 64 runs (180 atoms): 2,883 to 8,793 s each on 4 vCPUs (AMD EPYC, Intel Xeon).", "r²SCAN relaxation, 114 runs (180 atoms): 167 to 1,161 s each on 16 vCPUs (AMD EPYC, Intel Xeon).", "HSE06 single point, 4 runs (180 atoms): 916 to 1,909 s each on 16 vCPUs (AMD EPYC, Intel Xeon).", "r²SCAN relaxation (180 atoms): 895 s on 16 vCPUs (AMD EPYC)."]}